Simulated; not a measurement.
{"formula": "La2SnO5", "space_group": "Pbam", "property": "electronic permittivity and Born charges", "method": {"name": "HSE06 perturbation theory, with the ions held, on the structure from r²SCAN", "program": "dft", "known_error": "In our tests of HSE06 on 19 crystals without moments, the electronic permittivity was typically 2% from the measured one, and at worst 35% too low."}, "notes": ["The indices and the reflectance, at normal incidence, hold well below the gap and above the vibrations, and the polarisability is by Clausius and Mossotti's relation. A single permittivity is a mean over directions, and the single index and the reflectance follow from the mean electronic permittivity. The principal indices are listed lowest first, and the birefringence is their spread.", "Tensors have x along a and y in the plane of a and b, and a Born tensor is that of the atom at its site's listed position, with a row for each direction of the field. An element's sites are numbered in the structure's order.", "The structure's stability wasn't tested in HSE06.", "The values leave out spin–orbit coupling.", "The remaining notes are on the crystal's structure and ground state.", "The gap in r²SCAN is typically 20 to 30% too narrow, by our tests."], "values": {"electronic_permittivity": 4.48, "refractive_index": 2.12, "principal_refractive_indices": [2.042, 2.136, 2.166], "birefringence": 0.124, "reflectance_below_the_gap": 0.128, "electronic_polarisability_Å3_per_formula_unit": 14.0, "electronic_permittivity_tensor": [[4.17, 0, 0], [0, 4.56, 0], [0, 0, 4.69]], "born_charges_e": [{"site": "La", "mean": 4.18, "tensor": [[3.86, 0.02, 0], [0.01, 4.43, 0], [0, 0, 4.25]]}, {"site": "Sn", "mean": 4.13, "tensor": [[3.63, -0.35, 0], [-0.09, 3.97, 0], [0, 0, 4.8]]}, {"site": "O1", "mean": -2.81, "tensor": [[-1.66, 0.41, 0], [0.48, -3.26, 0], [0, 0, -3.5]]}, {"site": "O2", "mean": -2.33, "tensor": [[-2.27, -0.09, 0], [-0.09, -2.39, 0], [0, 0, -2.34]]}, {"site": "O3", "mean": -2.51, "tensor": [[-2.58, -0.03, 0], [-0.28, -2.39, 0], [0, 0, -2.55]]}]}, "structure": {"cell": {"a": 6.606, "b": 9.72, "c": 3.393}, "sites": [["La", "4g", 0.0582, 0.3322, 0], ["Sn", "2b", 0, 0, 0.5], ["O", "2d", 0, 0.5, 0.5], ["O", "4g", 0.1692, 0.0732, 0], ["O", "4h", 0.1455, 0.8111, 0.5]], "relaxed_in": "r²SCAN", "starting_structure": "a calculated one from the Open Quantum Materials Database"}, "ground_state": {"method": "r²SCAN", "program": "dft", "energy_above_hull_meV_per_atom": 80, "magnetic_order": "none"}, "run_times": {"this_property": ["HSE06 single point (16 atoms, 24 k-points): 26 s on 16 vCPUs (Intel Xeon).", "HSE06 DFPT permittivity and Born charges with their ground state (16 atoms, 24 k-points, further k-points of its own for the field's response): 2.3 min on 16 vCPUs (Intel Xeon).", "Together these used 44 vCPU-minutes."]}}